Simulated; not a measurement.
{"formula": "Gd2HfN3", "space_group": "P-3m1", "property": "electric field gradients and quadrupole couplings", "method": {"name": "r²SCAN", "program": "dft", "known_error": "In our tests on 74 crystals, none a known magnet or with a U, 83 quadrupole couplings lay typically 10% from the measured ones, but small ones can be far off, and in four salts with nearly degenerate d orbitals Fe's Mössbauer splittings were mostly 1.6 to 3 times too large."}, "notes": ["The gradients are for atoms at rest. Vzz is the tensor's principal value of largest size. A coupling is the size of eQVzz/h, for the isotope's tabulated quadrupole moment Q (Stone, IAEA, INDC(NDS)-0833, 2021). A site's number counts its element's sites in the structure's order.", "Spin–orbit coupling is left out, which can move the gradients at and beside Gd and Hf. In our tests it moved some heavy elements' by next to nothing, and Bi's in Bi₂Se₃ by over half.", "The gradient at Gd is less sure than the known error says: in our tests on three metals, Gd's was 0.4 to 1.6 times the measured one.", "The gradients are those of the magnetic state, whose order, uneven filling of the orbitals or slight distortion can give a site a gradient or an asymmetry that the structure's symmetry forbids. Where it makes a site's atoms differ, the largest is given. An NQR line leaves out the hyperfine field of that order, which would split it.", "The remaining notes are on the crystal's structure and ground state.", "r²SCAN can choose the wrong magnetic order in a metal."], "caution": "Some of these results are doubtful; see the notes after them.", "values": {"sites": {"Gd": {"Vzz_1e21_V_per_m2": -6.64, "asymmetry": 0.0, "isotope": "155Gd", "quadrupole_coupling_size_MHz": 204, "highest_NQR_line_MHz": 102}, "Hf": {"Vzz_1e21_V_per_m2": 6.69, "asymmetry": 0.0, "isotope": "177Hf", "quadrupole_coupling_size_MHz": 545, "highest_NQR_line_MHz": 117}, "N1": {"Vzz_1e21_V_per_m2": 0.66, "asymmetry": 0.0, "Vzz_axis": "along c", "isotope": "14N", "quadrupole_coupling_size_MHz": 0.326, "highest_NQR_line_MHz": 0.244}, "N2": {"Vzz_1e21_V_per_m2": -0.52, "asymmetry": 0.0, "Vzz_axis": "along c", "isotope": "14N", "quadrupole_coupling_size_MHz": 0.255, "highest_NQR_line_MHz": 0.191}}}, "structure": {"cell": {"a": 3.371, "c": 8.441}, "sites": [["Gd", "2d", "1/3", "2/3", 0.33], ["Hf", "1a", 0, 0, 0], ["N", "1b", 0, 0, 0.5], ["N", "2d", "1/3", "2/3", 0.8577]], "relaxed_in": "r²SCAN", "starting_structure": "a calculated one from the Open Quantum Materials Database"}, "ground_state": {"method": "r²SCAN", "program": "dft", "energy_above_hull_meV_per_atom": 11, "magnetic_order": "antiferromagnetic", "kind_of_order_is_decided_in_this_method": false}, "notes_on_the_results": {"notes": ["By Löwdin's projections, N1's p orbital along the axis of Vzz holds 1.38 electrons, and the two across it 1.40 each on average; N2's p orbital along the axis of Vzz holds 1.42 electrons, and the two across it 1.41 each on average. These counts move charge from anions to cations, so they compare only between sites with like neighbours, and to about 0.03 electron. In our tests an imbalance of under 0.2 electron followed the gradient poorly.", "At Gd and Hf, a coarser mesh of k-points may change the gradient by up to a quarter, or by 0.04 × 10²¹ V/m² where it is small.", "The remaining notes are on the crystal's structure and ground state.", "The magnetic order is undecided, since the lowest states are too close to rank with confidence."]}, "run_times": {"this_property": ["r²SCAN single point with electric field gradients, 2 runs (6 atoms, spin-polarised): 26 s (2,888 k-points) and 37 s (4,608 k-points) on 16 vCPUs (AMD EPYC).", "r²SCAN single point (6 atoms, 1,125 k-points, spin-polarised): 39 s on 4 vCPUs (AMD EPYC).", "Together these used 19 vCPU-minutes."]}}